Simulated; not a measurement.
{"formula": "La3HfSb5", "space_group": "P6_3/mcm", "property": "Bader charges", "method": {"name": "r²SCAN+rVV10, with Bader's analysis of the density", "program": "our DFT code", "known_error": "In our tests on over 100 crystals, our DFT code's and VASP's mean charges of an element differed by 0.01 e in the median, and by about 0.3 e at most, in perchlorates, where our DFT code's match a calculation with all the electrons."}, "notes": ["Sites are numbered by element in the order of the structure's list, and are given only where an element's atoms differ by 0.05 e or more.", "A Bader charge is not an oxidation state: in a salt it's usually smaller, and in an alloy it also counts how the atoms share the space.", "Our own script averages the atoms' charges, and gives any maximum of the density on a bond between two like atoms of a non-metal or metalloid to those atoms.", "Electrons between the atoms, as in an electride, count as an atom's unless the density has a maximum there.", "The values leave out spin–orbit coupling."], "structure": {"cell": {"a": 9.622, "c": 6.354}, "sites": [["La", "6g", 0.3825, 0, 0.25], ["Hf", "2b", 0, 0, 0], ["Sb", "4d", "1/3", "2/3", 0], ["Sb", "6g", 0.7437, 0, 0.25]], "relaxed_in": "r²SCAN+rVV10", "starting_structure": "a calculated one from the Materials Project"}, "values": {"mean_charges_e": {"La": 1.5, "Hf": 1.37, "Sb": -1.17}, "charges_of_unlike_sites_e": {"Sb1": -0.99, "Sb2": -1.3}, "mean_basin_volumes_Å3": {"La": 22.9, "Hf": 16.0, "Sb": 34.0}}, "ground_state": {"method": "r²SCAN+rVV10", "program": "our DFT code", "energy_above_hull_meV_per_atom": 0, "magnetic_order": "none"}, "run_times": {"this_property": ["Our DFT code, r²SCAN+rVV10 single point with Bader charges (18 atoms, 200 k-points): 24 s on 16 vCPUs (AMD EPYC)."]}}